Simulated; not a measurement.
{"property": "core-level binding energies and their shifts (XPS)", "surface": "bare TiN(100)", "species": "EtCOOH (propionic acid), adsorbed whole. 1 of its O is bonded to 1 Ti of the surface. It donates 1 hydrogen bond.", "structure_from": "r²SCAN+rVV10 in our DFT code relaxed it, after a search with a learned potential. It's the lowest structure found in which the adsorbate stays whole, but the search also met a lower product of a reaction. In that functional it lies at -1.23 eV from the clean slab and the free adsorbate.", "series": ["Core levels after adsorption of the carboxylic acids, RCOOH, on bare TiN(100), changing the group R", "Core levels after adsorption of ethyl compounds, EtX, on bare TiN(100), changing the head group X", "Core levels after adsorption of EtCOOH on the bare (100) faces of cubic nitrides and carbides, changing the compound", "Core levels after adsorption of EtCOOH on the metals, nitrides and oxides that meet in selective deposition, changing the surface"], "slab": "The slab was cut from the bulk crystal, with 4 atomic layers. The lowest 2 are held at the bulk's places. Here its cell has 52 Ti, 52 N, 3 C, 2 O and 6 H in all, on 1.16 nm², which makes 0.86 of the added species per nm².", "definition": "A binding energy is the energy that takes one electron out of that atom's core shell, with the other electrons relaxed and the nuclei held, as in the main line of an X-ray photoelectron spectrum (XPS). It counts from the Fermi level. For a shift from a gas, the clean face's work function is added. A shift is this line less the other, so that a positive one is a higher binding energy. Its initial-state part is the change in the depth of the shell's Kohn–Sham level without a hole, and its final-state part is the rest, which is negative where the hole is better screened. Satellites, multiplets and vibrations are left out.", "method": "Plane-wave PAW DFT in VASP 6.6.1, in r²SCAN, RPBE and PBEsol, all on that one structure, with a cutoff of 450 eV, real-space projectors, Gaussian smearing of 0.15 eV, a Γ-centred 3×3 mesh, and the Coulomb kernel cut off across the vacuum. The PAW files are Ti_sv, N_GW, C, O and H. Each energy is the difference of two self-consistent total energies, with and without the hole (ΔSCF). The hole is spherical and has no spin, and the rest of the core is frozen. The runs have no spin. The electron goes to the Fermi level. Our own classical correction, for a charge and its mirror image with the calculated dipole, takes out the repulsion of the hole's periodic images. Charges are Bader's, from critic2, and count the hole's own. They're only a rough guide to a shift, since a hole makes its atom's basin swell, and the border between two atoms of one element moves easily. So a species' gain of Bader electrons overstates what the hole draws from the slab, most of all where its atom is bonded to the surface. A bond here is a distance within about 0.4 Å of the sum of two covalent radii.", "scale": "The calculation gives only differences, so each functional is made to match one measured line of each element, which no shift depends on: O 1s at 539.9 eV in H2O gas (as given by Ozaki et al., 2016); C 1s at 290.84 eV in CH4 gas (as given by Wang and Chong, 2025); Ti 2p3/2 at 453.8 eV from the Fermi level in titanium (as given by the X-Ray Data Booklet); N 1s at 405.52 eV in NH3 gas (as given by Jana and Herbert, 2023).", "known_errors": "Our lab check was on faces of metals, clean and with atoms or small molecules. r²SCAN missed 19 measured shifts of the substrate's own top atoms by 0.07 eV on average, or 20% of their mean size (RPBE by 0.06 eV and PBEsol by 0.06 eV), and by 0.1 at most, and had the right sign in 15 of the 15 of 0.2 eV or more. It missed 34 binding energies by 0.20 eV on average, or 0.05% (RPBE by 0.26 eV and PBEsol by 0.27 eV), and by 0.7 at most. In a change of those from one species or surface to another it missed by 0.29 eV, or 23% of the changes' mean size. That met our own marks. It had no case like this one, with such a species on this sort of substrate, so these values' errors may be larger. The scale of Ti is set in a metallic crystal, and carries over to other materials less well. On such scales r²SCAN's binding energies of gases were off from measurements by -0.1 to +0.1 eV for Sn, -1.2 to -0.3 eV for Ti, -1.1 to -0.3 eV for Cr, +0.3 to +0.4 eV for Fe and +0.2 to +0.9 eV for Co (at most 0.3%), and no other element was tested. A distance between such a line and another element's has that error too, and shifts between like compounds should be surer. On the molecules by which we chose the PAW files, r²SCAN's shifts differed on average from those of all-electron PySCF, whose whole core relaxes, by 0.03 eV for O (2%; 8 molecules; 0.05 eV in the final-state part alone), 0.05 eV for C (1%; 10 molecules; 0.03 eV in the final-state part alone), 0.09 eV for Ti (3%; 3 molecules; 0.10 eV in the final-state part alone) and 0.04 eV for N (1%; 8 molecules; 0.02 eV in the final-state part alone). In tests on Al, Cu or Ru, a line moved by 0.02 eV on average and 0.07 at most with the holes twice as far apart, at the same coverage (6 holes, in PBEsol); by 0.01 eV on average and 0.02 at most with a finer k-mesh (6 holes, in PBEsol); by 0.04 eV on average and 0.14 at most with a cutoff of 600 eV and exact projectors (6 holes, in r²SCAN). At the top of a tall species the holes' distance moved one by 0.11 eV. No thicker slab of a metal was tested. No shift of a surface species from a free molecule was checked against measurements, and such a one also has the error of the face's vacuum level. The lines are for this coverage, and include the field of the species in the other cells. In three PBEsol tests outside metals, a quarter of the coverage moved a line by 0.14 to 0.37 eV, or 14 to 27% of the species' change to the vacuum level. A line also depends on its structure: bonds 0.02 Å shorter moved one molecule's Hf 4f by 0.22 eV.", "substrate": {"about": "Its own lines are of a hole in a supercell of 128 atoms of the bulk crystal, at the slab's calculated lattice. The scales' crystals have lattices of their own, so even a pure metal's line can differ a little from the one that sets its scale.", "binding_energy_eV": {"Ti 2p3/2": {"r²SCAN": 454.73, "RPBE": 454.75, "PBEsol": 454.76}, "N 1s": {"r²SCAN": 397.22, "RPBE": 397.22, "PBEsol": 397.43}}, "clean_face's_work_function_eV": {"r²SCAN": 2.71, "RPBE": 2.63, "PBEsol": 2.91}, "work_function_with_the_species_in_r²SCAN_eV": 2.34}, "lines": [{"line": "O 1s", "atom": "O1", "which_is": "O in EtCOOH, bonded to C, and to Ti of the surface", "atoms_like_it_with_itself": 1, "bond_lengths_ang": {"C": [1.23], "surface Ti": [2.17]}, "height_over_the_clean_face's_outermost_heavy_atom_ang": 2.1, "binding_energy_eV": {"r²SCAN": 532.75, "RPBE": 532.54, "PBEsol": 532.68}, "shifts": [{"from": "free EtCOOH's O bonded to C", "eV": {"r²SCAN": -2.6, "RPBE": -2.78, "PBEsol": -2.54}, "initial-state_part_in_r²SCAN_eV": 0.63, "final-state_part_in_r²SCAN_eV": -3.23}], "in_r²SCAN": {"bader_charge_without_and_with_the_hole_e": [-1.25, -0.77], "species'_gain_of_bader_electrons_with_the_hole": 0.76, "correction_for_the_hole's_images_already_included_eV": 0.0}}, {"line": "C 1s", "atom": "C2", "which_is": "C in EtCOOH, bonded to 2 O and C", "atoms_like_it_with_itself": 1, "bond_lengths_ang": {"O": [1.23, 1.31], "C": [1.5]}, "height_over_the_clean_face's_outermost_heavy_atom_ang": 3.0, "binding_energy_eV": {"r²SCAN": 287.68, "RPBE": 287.46, "PBEsol": 287.63}, "shifts": [{"from": "free EtCOOH's C bonded to 2 O and C", "eV": {"r²SCAN": -4.57, "RPBE": -4.58, "PBEsol": -4.34}, "initial-state_part_in_r²SCAN_eV": 0.38, "final-state_part_in_r²SCAN_eV": -4.95}], "in_r²SCAN": {"bader_charge_without_and_with_the_hole_e": [1.59, 0.3], "species'_gain_of_bader_electrons_with_the_hole": 1.1, "correction_for_the_hole's_images_already_included_eV": 0.0}}, {"line": "O 1s", "atom": "O3", "which_is": "O in EtCOOH, bonded to H and C", "atoms_like_it_with_itself": 1, "bond_lengths_ang": {"H": [1.05], "C": [1.31]}, "hydrogen_bonds": ["donated to N, 1.57 Å from the H"], "height_over_the_clean_face's_outermost_heavy_atom_ang": 2.6, "doubt": "With a hole in every cell the work function is under 2 eV, so the species probably draws too many electrons. In one such test, putting the holes twice as far apart cut those by 30%, and the line by 0.11 eV.", "binding_energy_eV": {"r²SCAN": 533.81, "RPBE": 533.64, "PBEsol": 533.67}, "shifts": [{"from": "free EtCOOH's O bonded to H and C", "eV": {"r²SCAN": -3.49, "RPBE": -3.61, "PBEsol": -3.44}, "initial-state_part_in_r²SCAN_eV": -0.25, "final-state_part_in_r²SCAN_eV": -3.24}], "in_r²SCAN": {"bader_charge_without_and_with_the_hole_e": [-1.27, -0.78], "species'_gain_of_bader_electrons_with_the_hole": 0.69, "correction_for_the_hole's_images_already_included_eV": -0.01}}, {"line": "C 1s", "atom": "C4", "which_is": "C in EtCOOH, bonded to 2 H and 2 C", "atoms_like_it_with_itself": 1, "bond_lengths_ang": {"H": [1.09, 1.09], "C": [1.5, 1.52]}, "height_over_the_clean_face's_outermost_heavy_atom_ang": 4.4, "doubt": "With a hole in every cell the work function is under 2 eV, so the species probably draws too many electrons. In one such test, putting the holes twice as far apart cut those by 30%, and the line by 0.11 eV. The hole draws much of an electron from the slab, although it lies over 4 Å above the surface. That state may be weak in a spectrum, whose main line would then lie higher.", "binding_energy_eV": {"r²SCAN": 287.06, "RPBE": 286.82, "PBEsol": 286.89}, "shifts": [{"from": "free EtCOOH's C bonded to 2 H and 2 C", "eV": {"r²SCAN": -1.66, "RPBE": -1.9, "PBEsol": -1.67}, "initial-state_part_in_r²SCAN_eV": 0.23, "final-state_part_in_r²SCAN_eV": -1.89}], "in_r²SCAN": {"bader_charge_without_and_with_the_hole_e": [0.09, -1.08], "species'_gain_of_bader_electrons_with_the_hole": 0.79, "correction_for_the_hole's_images_already_included_eV": -0.03}}, {"line": "C 1s", "atom": "C5", "which_is": "C in EtCOOH, bonded to 3 H and C", "atoms_like_it_with_itself": 1, "bond_lengths_ang": {"H": [1.09, 1.09, 1.09], "C": [1.52]}, "height_over_the_clean_face's_outermost_heavy_atom_ang": 4.7, "doubt": "With a hole in every cell the work function is under 2 eV, so the species probably draws too many electrons. In one such test, putting the holes twice as far apart cut those by 30%, and the line by 0.11 eV. The hole draws much of an electron from the slab, although it lies over 4 Å above the surface. That state may be weak in a spectrum, whose main line would then lie higher.", "binding_energy_eV": {"r²SCAN": 286.83, "RPBE": 286.59, "PBEsol": 286.64}, "shifts": [{"from": "free EtCOOH's C bonded to 3 H and C", "eV": {"r²SCAN": -1.4, "RPBE": -1.67, "PBEsol": -1.4}, "initial-state_part_in_r²SCAN_eV": 0.27, "final-state_part_in_r²SCAN_eV": -1.67}], "in_r²SCAN": {"bader_charge_without_and_with_the_hole_e": [0.04, -1.18], "species'_gain_of_bader_electrons_with_the_hole": 0.79, "correction_for_the_hole's_images_already_included_eV": -0.01}}, {"line": "Ti 2p3/2", "atom": "Ti6", "which_is": "surface Ti bonded to 5 N, and to O of the species", "atoms_like_it_with_itself": 1, "bond_lengths_ang": {"N": [2.09, 2.09, 2.13, 2.13, 2.17], "species O": [2.17]}, "height_over_the_clean_face's_outermost_heavy_atom_ang": -0.1, "binding_energy_eV": {"r²SCAN": 454.92, "RPBE": 454.91, "PBEsol": 454.91}, "shifts": [{"from": "the substrate's own line", "eV": {"r²SCAN": 0.19, "RPBE": 0.15, "PBEsol": 0.16}, "initial-state_part_in_r²SCAN_eV": 0.31, "final-state_part_in_r²SCAN_eV": -0.12}], "in_r²SCAN": {"bader_charge_without_and_with_the_hole_e": [1.89, 1.51], "correction_for_the_hole's_images_already_included_eV": 0.0}}], "agreement_of_the_functionals": {"shifts_whose_sign_they_agree_on": 6, "shifts_whose_sign_they_disagree_on": 0, "their_mean_span": "0.20 eV, or 9% of the shifts' mean size"}, "clean_face's_top_atoms'_binding_energies_in_r²SCAN_eV": ["Ti bonded to 5 N, 0.2 Å deep: 454.80", "Ti bonded to 6 N, 2.2 Å deep: 454.55"], "structure": {"about": "In Å, with z along the outward normal. The atoms with lines are numbered, and the rest of the species and the slab's nearest atoms follow.", "cell_ang": [[10.77, 0.0, 0.0], [0.0, 10.77, 0.0], [0.0, 0.0, 23.0]], "atoms": ["O1 0.00 0.00 0.00", "C2 -0.87 -0.21 0.85", "O3 -2.12 -0.47 0.54", "C4 -0.57 -0.19 2.32", "C5 0.88 0.11 2.63", "Ti6 -0.10 -0.01 -2.17", "H 1.05 0.11 3.71", "H 1.54 -0.64 2.18", "H 1.17 1.08 2.23", "H -0.88 -1.16 2.72", "H -1.24 0.54 2.77", "H -2.20 -0.46 -0.51", "N -2.23 -0.44 -2.08", "N -0.14 -0.02 -4.25", "N 1.94 0.40 -2.14", "N -0.56 2.07 -2.13", "N 0.27 -2.11 -2.13", "Ti -1.80 -2.54 -2.27", "Ti -4.32 -0.85 -2.28", "Ti -2.63 1.67 -2.27", "Ti 1.91 0.39 -4.28", "Ti -0.56 2.03 -4.27", "Ti 0.27 -2.07 -4.27", "Ti 1.51 2.47 -2.27", "Ti 2.35 -1.68 -2.27", "Ti -2.20 -0.43 -4.25", "N -3.88 -2.92 -2.12", "N -4.70 1.23 -2.12"]}, "run_times": ["the ground state of a slab in VASP, in PBEsol and then RPBE and then r²SCAN (115 atoms): 3,930 s on 16 vCPUs (AMD EPYC).", "a core hole of a slab in VASP, in PBEsol and then RPBE and then r²SCAN, 6 runs (115 atoms): 2,631 to 5,749 s each on 16 vCPUs (AMD EPYC, Intel Xeon)."]}